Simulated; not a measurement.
{"formula": "La2YPd4Ge3", "space_group": "P-4m2", "property": "Bader charges", "method": {"name": "r²SCAN, with Bader's analysis of the density", "program": "our DFT code", "known_error": "In our tests on over 100 crystals, our DFT code's and VASP's mean charges of an element differed by 0.01 e in the median, and by about 0.3 e at most, in perchlorates, where our DFT code's match a calculation with all the electrons."}, "notes": ["Sites are numbered by element in the order of the structure's list, and are given only where an element's atoms differ by 0.05 e or more.", "A Bader charge is not an oxidation state: in a salt it's usually smaller, and in an alloy it also counts how the atoms share the space.", "Our own script averages the atoms' charges, and gives any maximum of the density on a bond between two like atoms of a non-metal or metalloid to those atoms.", "Electrons between the atoms, as in an electride, count as an atom's unless the density has a maximum there."], "values": {"mean_charges_e": {"La": 1.56, "Y": 1.59, "Pd": -0.87, "Ge": -0.4}, "charges_of_unlike_sites_e": {"Pd1": -0.62, "Pd2": -0.61, "Pd3": -1.13, "Ge1": -0.89, "Ge2": -0.16}, "mean_basin_volumes_Å3": {"La": 22.5, "Y": 15.7, "Pd": 21.9, "Ge": 20.2}}, "structure": {"cell": {"a": 4.304, "c": 11.281}, "sites": [["La", "2g", 0, 0.5, 0.276], ["Y", "1a", 0, 0, 0], ["Pd", "1c", 0.5, 0.5, 0.5], ["Pd", "1d", 0, 0, 0.5], ["Pd", "2g", 0, 0.5, 0.8419], ["Ge", "1b", 0.5, 0.5, 0], ["Ge", "2g", 0, 0.5, 0.6209]], "relaxed_in": "r²SCAN", "starting_structure": "a calculated one from the Alexandria database"}, "ground_state": {"method": "r²SCAN", "program": "our DFT code", "energy_above_hull_meV_per_atom": 85, "magnetic_order": "none"}, "run_times": {"this_property": ["Our DFT code, r²SCAN single point with Bader charges (10 atoms, 384 k-points): 68 s on 4 vCPUs (Intel Xeon)."]}}